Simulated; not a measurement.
{"formula": "Ce2SiCl2", "space_group": "R-3m", "property": "a calculation that gave no result", "of": {"calculation": "a fit to the energies of spin orders", "settings": {"transition": "Néel"}}, "method": {"name": "a fit to the energies of spin orders, for the crystal as relaxed in r²SCAN+rVV10", "program": "The DFT code for the ground state"}, "notes": ["The remaining notes are on the crystal's structure and ground state.", "r²SCAN leaves the 4f electron of trivalent Ce at the Fermi level, which can make an insulator a metal. A partly filled 4f shell has several states in r²SCAN, and a calculation can end in one that is up to 0.1 eV per atom above the lowest.", "Beside the open 4f shell of trivalent Ce, Eu or Yb, the gap in r²SCAN+rVV10 usually opens at the 4f levels, and was 4 to 8 times too narrow in our tests on five oxides.", "r²SCAN+rVV10 can choose the wrong magnetic order, or give one to a crystal that really has none."], "structure": {"cell": {"a": 4.281, "c": 27.849}, "sites": [["Ce", "6c", 0, 0, 0.3946], ["Si", "3a", 0, 0, 0], ["Cl", "6c", 0, 0, 0.2164]], "relaxed_in": "r²SCAN+rVV10", "starting_structure": "a calculated one, made by putting other elements into a structure from the Materials Project or the Crystallography Open Database and relaxing it with the learned potential PET-OMat"}, "ground_state": {"method": "r²SCAN+rVV10", "program": "dft", "energy_above_hull_meV_per_atom": 19, "magnetic_order": "antiferromagnetic"}, "notes_on_the_results": {"notes": ["The calculation in r²SCAN+rVV10 gave no ordering temperature. The couplings were to be fitted to the energies of collinear orders. 16 runs were made, in cells of up to 20 atoms, of which 1 is left out, for moments that changed their sizes or directions. The k-meshes have 32 to 196 points. That leaves too few to fix the couplings, so there are no values. Spins that turn over or change size with their order don't follow a Heisenberg model."]}, "run_times": {"this_calculation": ["r²SCAN+rVV10 single point, 8 runs (spin-polarised): from 32 s (5 atoms, 196 k-points) to 3.0 min (10 atoms, 60 k-points) on 4 vCPUs, summing to 13 min.", "r²SCAN+rVV10 single point, 8 runs (spin-polarised): from 50 s (10 atoms, 80 k-points) to 10 min (20 atoms, 36 k-points) on 16 vCPUs, summing to 30 min.", "Together these used 8.8 vCPU-hours."]}}